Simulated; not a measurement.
{"formula": "FeRh3Al4", "space_group": "P4/mmm", "property": "Bader charges", "method": {"name": "r²SCAN, with Bader's analysis of the density", "program": "our DFT code", "known_error": "In our tests on over 100 crystals, our DFT code's and VASP's mean charges of an element differed by 0.01 e in the median, and by about 0.3 e at most, in perchlorates, where our DFT code's match a calculation with all the electrons."}, "notes": ["Sites are numbered by element in the order of the structure's list, and are given only where an element's atoms differ by 0.05 e or more.", "A range is over the atoms of one site, which the magnetic order or its distortion makes unlike.", "A Bader charge is not an oxidation state: in a salt it's usually smaller, and in an alloy it also counts how the atoms share the space.", "Our own script averages the atoms' charges, and gives any maximum of the density on a bond between two like atoms of a non-metal or metalloid to those atoms.", "Electrons between the atoms, as in an electride, count as an atom's unless the density has a maximum there.", "The remaining notes are on the crystal's structure and ground state.", "r²SCAN puts the magnetic metals Cr, Fe and Co too low in energy beside many of their compounds, so one that has been made can seem unstable, most of all where that element is among its competing phases.", "r²SCAN can give a metal moments that are too large, or that the real one lacks, and can choose the wrong order."], "caution": "The crystal's structure or ground state is in some doubt; see the notes after the results.", "values": {"mean_charges_e": {"Fe": -1.59, "Rh": -2.11, "Al": 1.98}, "charges_of_unlike_sites_e": {"Fe": {"from": -1.75, "to": -1.44}, "Rh1": -2.07, "Rh2": -2.13, "Al1": 1.85, "Al2": 2.11}, "mean_basin_volumes_Å3": {"Fe": 18.0, "Rh": 21.3, "Al": 5.4}}, "structure": {"cell": {"a": 2.939, "c": 11.983}, "sites": [["Fe", "1a", 0, 0, 0], ["Rh", "1b", 0, 0, 0.5], ["Rh", "2g", 0, 0, 0.2494], ["Al", "2h", 0.5, 0.5, 0.1201], ["Al", "2h", 0.5, 0.5, 0.3733]], "relaxed_in": "r²SCAN", "starting_structure": "a calculated one from the Alexandria database"}, "ground_state": {"method": "r²SCAN", "program": "our DFT code", "energy_above_hull_meV_per_atom": 13, "magnetic_order": "ferrimagnetic", "kind_of_order_is_decided_in_this_method": false}, "notes_on_the_results": {"notes": ["The remaining notes are on the crystal's structure and ground state.", "The magnetic order is undecided, since the lowest states are too close to rank with confidence."]}, "run_times": {"this_property": ["Our DFT code, r²SCAN single point with Bader charges (16 atoms, 432 k-points, spin-polarised): 46 s on 16 vCPUs (AMD EPYC)."]}}